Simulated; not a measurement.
{"formula": "Ba3DyRu2O9", "space_group": "P6_3/mmc", "property": "magnetic ordering temperature, exchange couplings and magnons", "method": {"name": "r²SCAN fit to collinear orders' energies, with a classical Monte Carlo", "program": "Our DFT code and UppASD 6.0.2", "known_error": "On insulators in our tests, it came within a quarter of the measured ordering temperature for 8 of 17, and was mostly too high."}, "notes": ["The couplings are from the energies of collinear orders, with the relaxed crystal held. 9 runs were made, in cells of up to 60 atoms. The k-meshes have 30 to 50 points.", "The Curie–Weiss temperature is much rougher than an ordering temperature, and can have the wrong sign where couplings compete.", "With the same couplings, quantum spins S would have mean-field and Curie–Weiss temperatures (S + 1)/S times as large as these classical ones.", "The remaining notes are on the crystal's structure and ground state.", "Dy is calculated as trivalent, with its 4f electrons held in the core, so their moment and levels are left out. Its PAW file is pslibrary's, regenerated with an added f projector that was set by agreement with VASP.", "r²SCAN can choose the wrong magnetic order, or give one to a crystal that really has none."], "caution": "Some of these results are doubtful; see the notes after them.", "structure": {"cell": {"a": 5.911, "c": 14.463}, "sites": [["Ba", "2b", 0, 0, 0.25], ["Ba", "4f", "1/3", "2/3", 0.0982], ["Dy", "2a", 0, 0, 0], ["Ru", "4f", "1/3", "2/3", 0.6617], ["O", "6h", 0.5111, 0.0222, 0.25], ["O", "12k", 0.1758, 0.3516, 0.5886]], "relaxed_in": "r²SCAN", "starting_structure": "a measured one from the Crystallography Open Database"}, "values": {"neel_temperature_without_4f_moments_K": null}, "ground_state": {"method": "r²SCAN", "program": "our DFT code", "energy_above_hull_meV_per_atom": 0, "magnetic_order_without_4f_moments": "antiferromagnetic"}, "notes_on_the_results": {"notes": ["The fit is too poor for any of the figures below to be given as a value. Such a misfit comes from couplings of more than two spins, from orbitals that are filled differently in different orders, or from longer couplings than could be fitted.", "They are fitted to E = −Σ J e·e over pairs of unit vectors, so a positive J favours parallel spins. There are 4 couplings, out to 6.4 Å, which take in those of longer bonds. Of the couplings, 3 are too small to tell from none, and taken as none. The fit misses the energies by 14 meV per spin, where those energies span 130 meV per spin. The spins are Ru 2.5 μB, by the orders' net moments. The 4f spins of Dy are left out, since those electrons are held in the core. So these results are for the other spins alone. In the real crystal the 4f spins couple to those, which can change the order, its temperature and its magnons, most where the other spins' own couplings are weak.", "The chief couplings in meV, each with the first atom's number of such neighbours: Ru–Ru +100.8 (1 at 2.55 Å).", "All of one atom's couplings add up to: Ru +101 meV.", "In the model this order is stable against every small turn, so no spiral, canting or other order lies lower.", "In a classical Monte Carlo (UppASD) it is disordered even at a twenty-fifth of the 390 K of mean field, so no ordering temperature or magnons are given. Its couplings of over a twentieth of the strongest join the spins only into small groups. The Curie–Weiss temperature is +390 K for these classical spins.", "The remaining notes are on the crystal's structure and ground state.", "Without a U, the gap in r²SCAN of a compound with moments on an open d shell can be several times too narrow.", "The ground state leaves out spin–orbit coupling, which is strong on Ru, and can change or remove the moments, and with them the order and any gap."]}, "run_times": {"this_property": ["Our DFT code, r²SCAN single point, 3 runs (30 atoms, 50 k-points, spin-polarised): 39 to 65 s each on 4 vCPUs (AMD EPYC), summing to 2.8 min.", "Our DFT code, r²SCAN single point, 6 runs (spin-polarised): from 15 s (30 atoms, 50 k-points) to 63 s (60 atoms, 30 k-points) on 16 vCPUs (AMD EPYC), summing to 4.3 min.", "UppASD, classical Heisenberg Monte Carlo temperature scan with the model's ground state and spin waves (4 spins and 2 couplings per cell, supercells of some thousands of spins): 10 s on 16 vCPUs (AMD EPYC).", "Together these used 82 vCPU-minutes."]}}